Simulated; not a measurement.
{"formula": "Ca3Al2Si3O12", "space_group": "Ia-3d", "property": "sound speeds, the Debye temperature, and rough estimates of the thermal conductivity", "method": {"name": "Christoffel's equation for sound, starting from the crystal as relaxed in optB86b-vdW", "program": "VASP 6.6.1", "run_in": "optB86b-vdW", "by_quantity": ["Debye temperature, longitudinal speed of sound, transverse speed of sound: optB86b-vdW, from the elastic constants"], "in_general": "The elastic constants, from strained cells in the ground state's own method, give the speeds and the Debye temperature. Cahill's model gives the conductivity of a glass, and Slack's formula a rough one for the crystal, with no scattering calculated and the anharmonicity guessed from Poisson's ratio. In our test on 51 measured crystals, with r²SCAN's elastic constants, Slack's was typically off by a factor of 2.6, either way. The ground state's own program gives the stresses. Our own scripts fit the elastic constants to them, and apply the published formulas."}, "structure": {"cell": {"a": 11.881}, "sites": [["Ca", "24c", 0.125, 0, 0.25], ["Al", "16a", 0, 0, 0], ["Si", "24d", 0.375, 0, 0.25], ["O", "96h", 0.0378, 0.0461, 0.6512]], "relaxed_in": "optB86b-vdW", "starting_structure": "a measured one from the Crystallography Open Database"}, "values": {"longitudinal_sound_speed_of_a_polycrystal_in_km/s": 9.15, "shear_sound_speed_of_a_polycrystal_in_km/s": 5.35, "Debye_mean_of_the_sound_speeds_in_km/s": 5.93, "highest_sound_speed_in_any_direction_in_km/s": 9.29, "lowest_sound_speed_in_any_direction_in_km/s": 5.23, "acoustic_impedance_of_a_polycrystal_in_MRayl": 32.6, "Debye_temperature_from_the_elastic_constants_in_K": 807, "least_lattice_thermal_conductivity_at_300_K_by_Cahill's_model_in_W/(m_K)": 1.58, "lattice_thermal_conductivity_at_300_K_by_Slack's_formula_in_W/(m_K)": 7.1}, "notes_on_the_results": {"notes": ["Sound, from the elastic constants by VASP's optB86b-vdW: in a polycrystal 9.15 km/s lengthwise and 5.35 in shear, from a bulk modulus of 162 GPa, a shear modulus of 102 GPa and a density of 3.57 g/cm³. Its acoustic impedance is 32.6 MRayl.", "The three waves' speeds in km/s are 9.29, 5.23 and 5.23 along a. Over all directions they range from 5.23 to 9.29.", "Debye temperature: 807 K, from a mean speed of 5.93 km/s, which is over the single crystal's directions and weights the slowest waves most.", "Cahill's model gives 1.58 W/(m K) at 300 K for the conductivity that its lattice would have as a glass, which is roughly the least that it could have.", "Slack's formula gives 7.1 W/(m K) at 300 K, for 80 atoms in the primitive cell and a Grüneisen parameter of 1.45, which is only guessed from Poisson's ratio, 0.24. No scattering of phonons was calculated."]}, "run_times": {"this_calculation": ["The learned potential PET-OMat, finite-difference Hessian to precondition DFT's relaxation, 2 runs (80 atoms): 22 to 23 s each on 4 vCPUs (AMD EPYC).", "VASP, optB86b-vdW relaxation in a fixed cell for the elastic constants, 2 runs (80 atoms, 3×3×3 k-mesh, 3 steps): 24 to 30 min each on 32 vCPUs (AMD EPYC).", "Together these used 29 vCPU-hours."]}}